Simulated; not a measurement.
{"material": "amorphous SiO₂/largely crystalline HfO₂ with an oxide layer of 75% Gd and 25% Dy", "family": "dipole layers between amorphous silica and largely crystalline hafnia", "design": {"dopant": "Dy", "codopant": "Gd", "share": 75}, "added_cations_1e14_per_cm2": {"Dy": 1.81, "Gd": 5.44}, "method": "Learned potentials made this structure. NEP89 quenched the two films, and PET-MAD relaxed them, and then, with every mass set to 25 u, melted the middle of the stack at 5000 K, held it at 3200 K for 4.5 ps, cooled it to 1400 K in 9 ps and then to 100 K, and relaxed it. r²SCAN in VASP at 420 eV (PAW, Γ point, dipole correction) then relaxed it for up to 12 steps, towards 0.12 eV/Å. Atoms tagged 0 stayed where the potentials put them, and those tagged 2 moved as one body. A threshold shift is the vacuum step of a blank, which is the same stack with a layer of HfO₂, less this stack's. The learned potential is poor for open 4f shells, so it melted Y in place of Dy, and only the DFT relaxation tells the two apart. There Dy is trivalent, with its 4f electrons held in the core, so their levels are left out of the gap. The learned potential is poor for open 4f shells, so it melted Y in place of Gd, and only the DFT relaxation tells the two apart. There Gd is trivalent, with its 4f electrons held in the core, so their levels are left out of the gap. Our DFT code has no PAW file of Eu, Gd or Yb with 4f in the core, so VASP calculated these cells. The undoped ones are our DFT code's.", "check_against_measurements": "This method missed its check: for six elements, differences between mean shifts were 0.32 V off, where 0.25 was allowed and predicting no change gives 0.44. That supports a large change's direction, and not its size. The other quantities are unchecked. Measured with Dy alone, in other stacks: about −0.25 V from a 1 nm cap, of which an unknown share reached the interface (Van Elshocht et al., Journal of Vacuum Science and Technology B 27, 209, 2009). Measured with Gd alone, in other stacks: about −0.35 V from a cap of unknown dose, though +0.11 V without the gate's silicon overlayer (Caraveo-Frescas et al., Applied Physics Letters, 2012).", "limits": "There is no silicon channel, gate metal or fixed charge, and the layer was put at the interface by hand. The potentials have no explicit long-range electrostatics. PET-MAD's energies favour large dipoles more than r²SCAN's do, so it probably exaggerates differences between layers. The slab's free faces can set its gap. The melt's height is fixed by an assumed volume for each oxide, which the added thickness mostly repeats.", "note": "This is one small glass. Its step scatters from glass to glass by 0.6 to 1.2 V, depending on the layer, so only the mean of many is a prediction. A state's shares are of its weight inside VASP's PAW spheres, and another division would give other shares.", "caution": "Some of these results are doubtful; see the notes after them.", "zero_of_the_shifts": "The blank only adds HfO₂ to HfO₂, which should shift nothing, yet its vacuum step lies 0.26 ± 0.05 V from that of the stack with no layer, for an unknown cause. So the zero of these shifts is unsure by about that much, and those from the blank were mostly more negative than the measured ones.", "threshold_shift_of_all_cells_V": {"mean": -0.475, "standard_error": 0.069, "cells": 128, "mean_from_the_stack_with_no_layer": -0.21}, "r2SCAN": {"vacuum_step_hafnia_less_silica_eV": -1.289, "slab_gap_eV": 4.248, "highest_filled_state_shares": {"O": 0.94, "Si": 0.0, "Hf": 0.06, "Dy": 0.0, "Gd": 0.0}, "lowest_empty_state_shares": {"O": 0.16, "Si": 0.0, "Hf": 0.82, "Dy": 0.01, "Gd": 0.01}, "threshold_shift_V": -0.391, "largest_force_left_eV_per_angstrom": 0.064, "dopants": {"Dy": {"effective_coordination_number": 5.09, "oxygen_bond_angstrom": 2.217, "share_of_its_oxygens_on_Si": 0.44, "share_of_its_oxygens_on_Hf": 0.78}, "Gd": {"effective_coordination_number": 5.23, "oxygen_bond_angstrom": 2.307, "share_of_its_oxygens_on_Si": 0.71, "share_of_its_oxygens_on_Hf": 0.29}}, "Si_O_Si_bridges": 39, "oxygens_on_one_Si": 18, "O_O_bonds": 0}, "structure_from_the_learned_potentials": {"cell_angstrom": [10.5, 10.5, 29.0], "elements": "O O Si O O Si O Si Si O O O Si O O O O O O O O O O Si O O O O O Si Si O Si Si O O O O Si O O O O Si Si O Si Si Si O O Si Si O Si O O O Si O O O Si O Si O O Si O O O Si O O Hf O O O Hf O Hf O O O O O O Hf O O Hf O O O O O Hf O Hf O Hf O Hf O Hf Hf O Hf Hf Hf O Hf O O Hf O O Hf O Hf O Hf O O O O O O O O Hf Hf O Hf O O O O Hf O Hf O O O O O O Dy Dy O O O Gd Gd Gd Gd O Gd O O Gd O O O", "tags": "10111001000001111011110001100110010111100010001010000010110100100001101012122121121112211211112112221122221222212121212211221221111211122221121211111111111111111111", "positions_angstrom": [[0.981, 7.538, 15.449], [4.267, 9.809, 8.686], [3.222, 0.329, 11.869], [1.328, 2.053, 14.226], [2.032, 10.331, 12.933], [1.011, 0.326, 6.639], [6.202, 9.382, 6.766], [8.626, 0.686, 11.864], [4.406, 6.244, 7.107], [1.91, 1.123, 5.537], [3.037, 5.492, 7.498], [6.726, 3.792, 5.078], [10.164, 8.204, 6.526], [0.907, 6.258, 10.087], [10.157, 0.888, 12.37], [4.177, 9.417, 11.851], [8.948, 4.4, 10.626], [7.624, 4.59, 7.496], [6.707, 8.406, 11.4], [7.715, 0.288, 13.126], [3.779, 1.656, 12.583], [2.723, 0.576, 10.36], [8.337, 10.475, 7.756], [10.288, 6.881, 9.067], [7.386, 8.302, 8.804], [1.821, 3.918, 9.219], [8.591, 9.988, 10.735], [5.408, 3.419, 7.36], [9.9, 5.67, 8.061], [5.517, 8.642, 12.515], [7.285, 0.929, 14.54], [10.489, 1.35, 7.344], [3.357, 1.663, 6.064], [1.652, 4.827, 10.53], [8.288, 2.269, 6.424], [0.971, 4.168, 11.825], [3.066, 5.356, 11.178], [5.077, 4.607, 13.846], [7.942, 8.54, 10.329], [9.252, 4.658, 5.574], [2.946, 2.609, 7.345], [0.332, 9.541, 5.913], [5.704, 9.34, 13.915], [2.288, 4.052, 7.673], [7.985, 3.82, 6.106], [8.599, 2.178, 9.06], [8.057, 3.166, 10.224], [4.647, 9.438, 7.145], [2.721, 9.882, 9.221], [0.233, 6.815, 5.891], [1.908, 10.267, 7.863], [6.268, 4.406, 8.349], [8.918, 1.454, 7.662], [4.84, 5.424, 5.742], [0.965, 6.41, 14.287], [10.433, 8.205, 8.14], [4.964, 7.105, 12.851], [6.565, 3.731, 9.771], [7.622, 9.087, 7.419], [9.151, 7.356, 10.312], [4.16, 0.255, 6.292], [5.475, 5.844, 8.316], [0.718, 0.676, 13.585], [4.175, 7.852, 6.898], [10.364, 5.351, 6.529], [8.543, 8.26, 6.366], [1.026, 4.237, 6.672], [5.939, 5.994, 13.742], [5.842, 1.695, 14.705], [4.233, 2.712, 5.148], [7.944, 2.085, 11.433], [5.255, 3.833, 5.763], [8.518, 7.798, 15.912], [6.74, 0.68, 23.862], [6.184, 2.476, 19.595], [6.744, 4.18, 23.872], [1.489, 0.678, 23.862], [6.608, 6.152, 18.315], [2.785, 9.421, 23.493], [0.596, 8.281, 17.894], [7.609, 5.576, 19.946], [9.511, 2.428, 22.103], [5.425, 0.673, 20.303], [9.101, 5.933, 18.439], [7.936, 1.133, 19.441], [9.182, 7.68, 23.914], [6.789, 5.927, 21.91], [2.766, 3.738, 17.718], [5.668, 4.507, 20.175], [6.785, 9.43, 21.905], [0.58, 5.815, 19.074], [0.092, 0.66, 20.25], [5.464, 7.672, 20.237], [4.375, 7.654, 17.694], [6.79, 2.437, 21.908], [10.27, 5.28, 14.43], [7.865, 6.164, 16.748], [1.537, 5.924, 21.91], [2.787, 2.424, 23.496], [6.741, 7.681, 23.864], [6.465, 9.394, 19.772], [0.036, 4.267, 20.221], [8.037, 9.427, 23.489], [4.257, 9.423, 22.103], [0.123, 0.678, 22.389], [8.038, 2.426, 23.493], [9.475, 10.122, 17.638], [8.038, 5.927, 23.495], [2.786, 5.922, 23.498], [0.122, 7.677, 22.389], [3.931, 7.674, 23.92], [2.56, 1.488, 20.004], [3.935, 4.173, 23.922], [7.384, 10.261, 15.67], [5.372, 7.675, 22.392], [0.233, 7.512, 20.255], [4.26, 5.925, 22.11], [7.89, 0.934, 17.314], [1.489, 7.674, 23.865], [0.126, 4.178, 22.393], [1.397, 2.456, 18.796], [10.039, 9.256, 19.45], [9.182, 0.675, 23.914], [9.509, 9.428, 22.097], [8.41, 1.904, 15.225], [3.93, 0.669, 23.916], [1.54, 2.434, 21.909], [6.399, 2.364, 17.622], [4.514, 4.772, 17.449], [3.943, 2.635, 19.155], [4.574, 6.139, 18.932], [5.376, 4.177, 22.396], [0.934, 4.625, 17.292], [9.728, 2.435, 19.512], [2.626, 5.569, 19.071], [4.262, 2.427, 22.109], [1.536, 9.425, 21.906], [9.185, 4.175, 23.916], [5.371, 0.675, 22.39], [8.242, 8.506, 19.698], [10.109, 8.874, 16.113], [1.493, 4.177, 23.871], [8.015, 3.686, 19.791], [9.51, 5.927, 22.106], [6.436, 9.876, 17.888], [0.629, 7.122, 12.82], [2.266, 8.552, 9.977], [5.734, 8.764, 16.032], [2.702, 8.918, 17.589], [0.135, 10.245, 14.771], [7.384, 5.9, 13.053], [9.416, 2.385, 17.606], [9.955, 3.462, 15.745], [2.572, 7.443, 11.768], [9.388, 5.66, 12.249], [5.694, 3.691, 15.883], [7.942, 4.412, 16.008], [2.928, 3.954, 13.056], [6.136, 6.501, 15.35], [3.763, 9.846, 16.001], [3.688, 1.068, 14.795], [2.649, 10.288, 19.159], [3.451, 2.862, 16.007], [2.416, 5.737, 14.079]]}, "structure_after_r2SCAN": {"cell_angstrom": [10.5, 10.5, 29.0], "elements": "O O Si O O Si O Si Si O O O Si O O O O O O O O O O Si O O O O O Si Si O Si Si O O O O Si O O O O Si Si O Si Si Si O O Si Si O Si O O O Si O O O Si O Si O O Si O O O Si O O Hf O O O Hf O Hf O O O O O O Hf O O Hf O O O O O Hf O Hf O Hf O Hf O Hf Hf O Hf Hf Hf O Hf O O Hf O O Hf O Hf O Hf O O O O O O O O Hf Hf O Hf O O O O Hf O Hf O O O O O O Dy Dy O O O Gd Gd Gd Gd O Gd O O Gd O O O", "tags": "10111001000001111011110001100110010111100010001010000010110100100001101012122121121112211211112112221122221222212121212211221221111211122221121211111111111111111111", "positions_angstrom": [[1.33, 7.644, 15.34], [4.267, 9.809, 8.686], [3.324, 0.337, 11.774], [1.325, 2.109, 14.08], [2.187, 10.365, 12.898], [1.011, 0.326, 6.639], [6.202, 9.382, 6.766], [8.774, 0.67, 11.728], [4.406, 6.244, 7.107], [1.91, 1.123, 5.537], [3.037, 5.492, 7.498], [6.726, 3.792, 5.078], [10.164, 8.204, 6.526], [0.906, 6.232, 10.086], [10.314, 0.844, 12.21], [4.276, 9.429, 11.737], [9.016, 4.407, 10.566], [7.624, 4.59, 7.496], [6.811, 8.464, 11.38], [7.904, 0.135, 12.967], [3.935, 1.649, 12.46], [2.719, 0.58, 10.312], [8.337, 10.475, 7.756], [10.288, 6.881, 9.067], [7.386, 8.302, 8.804], [1.809, 3.893, 9.207], [8.706, 10.007, 10.573], [5.408, 3.419, 7.36], [9.9, 5.67, 8.061], [5.604, 8.686, 12.45], [7.507, 0.774, 14.385], [10.489, 1.35, 7.344], [3.357, 1.663, 6.064], [1.681, 4.808, 10.513], [8.288, 2.269, 6.424], [1.02, 4.182, 11.835], [3.132, 5.3, 11.096], [5.216, 4.578, 13.679], [8.008, 8.562, 10.287], [9.252, 4.658, 5.574], [2.946, 2.609, 7.345], [0.332, 9.541, 5.913], [5.742, 9.438, 13.834], [2.288, 4.052, 7.673], [7.985, 3.82, 6.106], [8.599, 2.178, 9.06], [8.092, 3.182, 10.22], [4.647, 9.438, 7.145], [2.717, 9.867, 9.202], [0.233, 6.815, 5.891], [1.908, 10.267, 7.863], [6.268, 4.406, 8.349], [8.918, 1.454, 7.662], [4.84, 5.424, 5.742], [1.175, 6.466, 14.221], [10.433, 8.205, 8.14], [5.089, 7.138, 12.801], [6.592, 3.74, 9.776], [7.622, 9.087, 7.419], [9.184, 7.363, 10.295], [4.16, 0.255, 6.292], [5.475, 5.844, 8.316], [0.824, 0.678, 13.476], [4.175, 7.852, 6.898], [10.364, 5.351, 6.529], [8.543, 8.26, 6.366], [1.026, 4.237, 6.672], [6.066, 5.969, 13.607], [6.082, 1.566, 14.558], [4.233, 2.712, 5.148], [8.047, 2.089, 11.434], [5.255, 3.833, 5.763], [8.743, 7.653, 15.703], [7.009, 0.474, 23.598], [6.4, 2.267, 19.376], [7.012, 3.974, 23.608], [1.758, 0.472, 23.599], [6.83, 5.93, 18.054], [3.054, 9.214, 23.23], [0.641, 7.992, 17.682], [7.824, 5.37, 19.691], [9.779, 2.222, 21.839], [5.68, 0.446, 20.054], [9.322, 5.72, 18.225], [8.168, 0.974, 19.226], [9.451, 7.474, 23.651], [7.057, 5.72, 21.647], [2.99, 3.549, 17.515], [5.877, 4.289, 19.931], [7.054, 9.224, 21.641], [0.81, 5.642, 18.853], [0.364, 0.498, 20.014], [5.772, 7.44, 19.996], [4.598, 7.462, 17.518], [7.058, 2.23, 21.645], [10.475, 5.367, 14.438], [8.131, 6.01, 16.543], [1.806, 5.718, 21.647], [3.056, 2.218, 23.233], [7.01, 7.475, 23.6], [6.737, 9.187, 19.543], [0.28, 4.076, 19.975], [8.306, 9.22, 23.225], [4.526, 9.216, 21.839], [0.392, 0.472, 22.125], [8.306, 2.22, 23.229], [9.737, 10.026, 17.478], [8.306, 5.721, 23.232], [3.055, 5.716, 23.234], [0.391, 7.471, 22.126], [4.199, 7.468, 23.657], [2.671, 1.168, 19.65], [4.204, 3.966, 23.659], [7.662, 10.086, 15.492], [5.64, 7.468, 22.129], [0.491, 7.316, 20.039], [4.528, 5.718, 21.846], [8.133, 0.806, 17.12], [1.758, 7.468, 23.602], [0.395, 3.971, 22.129], [1.575, 2.266, 18.517], [10.33, 9.064, 19.239], [9.451, 0.468, 23.65], [9.778, 9.222, 21.834], [8.617, 1.766, 15.053], [4.199, 0.463, 23.652], [1.808, 2.228, 21.646], [6.626, 2.187, 17.418], [4.73, 4.558, 17.278], [4.107, 2.332, 18.881], [4.805, 5.939, 18.73], [5.645, 3.97, 22.133], [1.186, 4.48, 17.084], [9.942, 2.27, 19.297], [2.851, 5.412, 18.834], [4.531, 2.22, 21.846], [1.804, 9.219, 21.643], [9.454, 3.969, 23.653], [5.64, 0.468, 22.127], [8.519, 8.351, 19.423], [10.239, 8.816, 15.95], [1.762, 3.971, 23.607], [8.234, 3.498, 19.56], [9.779, 5.721, 21.843], [6.686, 9.725, 17.687], [0.772, 7.188, 12.783], [2.277, 8.533, 9.947], [5.946, 8.619, 15.911], [2.799, 8.506, 17.198], [0.259, 10.22, 14.641], [7.492, 5.908, 12.889], [9.607, 2.268, 17.402], [10.235, 3.329, 15.543], [2.723, 7.398, 11.725], [9.534, 5.688, 12.195], [5.952, 3.584, 15.679], [8.158, 4.298, 15.737], [3.055, 3.88, 13.038], [6.319, 6.415, 15.211], [3.985, 9.63, 15.88], [3.977, 0.859, 14.656], [2.615, 10.003, 18.716], [3.605, 2.753, 15.742], [2.617, 5.8, 13.947]]}, "notes_on_the_results": {"known_limit": "Where our DFT code holds a lanthanide's 4f shell in the core, it uses pslibrary's PAW files with an added f projector. That projector was set by agreement with VASP, so a repeat in VASP isn't wholly independent. "}, "run_times": ["melt and quench of 2 cells with the learned potential PET-MAD, 64 runs (164 atoms): 1,963 to 4,196 s each on 4 vCPUs (AMD EPYC, Intel Xeon).", "r²SCAN relaxation in VASP, 128 runs (164 atoms): 984 to 3,728 s each on 16 vCPUs (AMD EPYC, Intel Xeon).", "HSE06 single point in VASP, 4 runs (164 atoms): 1,331 to 1,927 s each on 16 vCPUs (AMD EPYC, Intel Xeon)."]}